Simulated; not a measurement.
{"property": "capture of carriers at a defect's level", "host": "monoclinic ZrO₂", "formula": "ZrO2", "space_group": "P2_1/c", "defect": "Rh on a site of Zr", "symbol": "Rh_Zr", "level": "(0/-1)", "series": ["Capture at the levels of Rh_Zr in monoclinic ZrO₂", "Capture at the (0/-1) level of Rh_Zr in monoclinic ZrO₂, alone and with a neighbouring defect", "Capture at the (0/-1) level of defects on a site of Zr in monoclinic ZrO₂", "Capture at the (0/-1) level of Rh on a cation's site, in several hosts"], "method": "Every value is calculated by DFT, and not measured, in our plane-wave PAW DFT code. Each is under its method's name: the screened hybrid HSE06; DD-r²SCAN, which is r²SCAN with a share of 1/ε∞ = 0.206 of unscreened exact exchange; the middle-range hybrid HISS; or plain r²SCAN, whose gap is too narrow. The cell has 144 sites, on r²SCAN's lattice, with one mean-value k-point and smooth cutoffs centred on 510 eV (HSE06 and HISS) and 540 eV (DD-r²SCAN and r²SCAN). Each charge's start came from a search of many sites, shapes and spins in r²SCAN and HSE06. HSE06 relaxed those starts. To find two states that a downhill path joins, one charge's structure is then given the other charge and relaxed. Each method relaxed both states at those spins, and followed each along the line through the minima, with closed shells kept unpolarised. Lower electronic states were searched for at both minima's structures, and not at the other points. The points take a looser SCF tolerance than the default, which moved a test's energy by under 0.2 meV. Where the carrier leaves its orbital on the defect, the difference of the two curves is extended as a straight line. Levels have Kumagai and Oba's correction (Phys. Rev. B 89, 195205), and count from that method's own band edges. The ions beyond the cell are added, as a second vibration that a point charge displaces, to the relaxation energies, Huang–Rhys factors, light, barriers and cross-sections. Cross-sections follow Alkauskas, Yan and Van de Walle (Phys. Rev. B 90, 075202), on each method's anharmonic curves. All take HSE06's electron–phonon coupling with the bands within 26 meV of the edge, uncorrected for the cell's charge, and a point charge's Sommerfeld factor at HSE06's harmonic mean mass. That analysis is by our own code. There is no spin–orbit coupling, dispersion term, vibrational entropy or narrowing of the gap by vibrations.", "lab_check": {"result": "This kind missed most of the marks that were set before it was compared with measurements. Only its levels passed. The figures are HSE06's, mostly for Si, Ge and GaN, and no gate oxide or silicon nitride was checked.", "levels": "Passed in HSE06 and DD-r²SCAN, and missed in the other two. 55 of 57 were found, and missed by 0.13 eV on average (10% of the gap), and by up to 0.67. DD-r²SCAN's missed by 0.13, HISS's by 0.18 and r²SCAN's by 0.28. Differences within a host missed by 0.14 eV, which is 90% of their mean size, though those over 0.2 eV had the right sign in 93% of pairs. The only three in oxides (Ga₂O₃ and ZnO) were all about 0.4 eV too shallow (34 to 71% of their depth). HSE06's gaps of GaN and AlN are 8% too narrow, and the other hybrids' 5 to 16% too wide. Oxides' gaps may be further off.", "relaxation_energies": "Missed. 20 were too large by 0.17 eV on average (53% of the measured mean), as an offset and not a factor, and the other hybrids' were larger still. In GaN about 0.07 eV of that comes from how the measured ones are defined. Changes within a host were good to 28%, and those over 0.1 eV had the right sign in 96% of pairs. Ten phonon energies were 37% too low, largely as they leave out the ions beyond the cell.", "light": "Missed. All 16 energies were too low, by 0.45 eV on average (17%; DD-r²SCAN's missed by 12% and HISS's by 11%) and by up to 1.3 in ZnO, though changes over 0.2 eV within a host all had the right sign. Ten widths in GaN were within 11% on average, but their order was unreliable.", "cross_sections": "Missed badly. 30 of 44 got a value. The 16 that release under three times their relaxation energy were off by a median factor of 10, and by up to 10⁵. The other 14 were off by a median factor of about 6,000, and by up to 10¹⁰ or more, nearly all too low, as were all 7 at attractive centres.", "barriers": "Missed. The cross-sections' own had a value for only 11, which missed by 0.02 eV on average, or as much as their size. Of the 16 classical barriers on the curves, 8 were under 0.1 eV, and the rest were 0.12 to 2.3 eV. So a high barrier or a small cross-section here doesn't show that the real capture is slow."}, "known_error": "A random sample, of 69 levels of 25 defects, was repeated in HSE06 in a cell about twice as large, at one k-point. In gaps over 2 eV the levels moved by 0.3% of the gap on average, the relaxation energies by 1.5% of their mean and the barriers by 5% of theirs. In narrower gaps those were 1.3%, 7% and 27%, the last mostly in a few cases. Cross-sections typically moved under twofold, but at worst by over 10⁵ (in Ge). By the later, fuller set of those repeats, about one in nine distances between the minima, and one in seven Huang–Rhys factors, moved by 10% or more. Searching 26 crossings in all coordinates changed their barriers by about 20% of their mean, and lowered 5 by over 0.1 eV. In a small cell, VASP's HSE06 repeated 172 sums of the two relaxation energies to 0.3% of their mean in the wider gaps, and to 0.5% in the narrower. In one more it ended in another electronic state, and was 55% higher. A barrier that rests on an extended curve is rough. Searching 47 defects again, with three times the random moves, found a state that was over 0.1 eV lower at 5 of their 154 stable charges (3%), all in oxides.", "definitions": "Q is the mass-weighted distance along the straight line from the higher charge's minimum (x = 0) to the lower's (x = 1). A charge's relaxation energy is its energy at the other's structure above its own minimum. Its phonon energy is from the cell's curvature along Q about that minimum, and its Huang–Rhys factor counts the phonons in its relaxation. A barrier on the curves is the least classical energy at which the two states meet, with the carrier at its band's edge. Tunnelling or a crossing off the line can make a real activation energy far lower, and a repulsive centre's field adds to it. Marcus's is (released − λ)²/4λ, for the mean relaxation energy λ, where the two are within twofold. A capture is inverted if it releases more than the final charge's relaxation energy. Light's energies are vertical ones, between the level and that band's edge. They're given where they lie in the gap and both charges keep the carrier on the defect, and don't show that it glows. A width is at half height, for a Gaussian. It takes one vibration along the line for all those in the cell, and so is narrower than they would give wherever soft and stiff ones both take part. A cross-section is for direct capture by many phonons alone, into one final structure, and is the coefficient over √(3kT/m), with the density-of-states mass. It leaves out capture through excited or hydrogen-like states, other vibrations, Auger capture and light, so a real one can be far larger. The carrier is taken to be in its band, though many oxides trap holes by themselves. A host's atom between the sites, with an empty site beside it, has sometimes just swung aside by about 1 Å, with its bonds whole. A small v is a vacancy.", "notes_with_values_in_HSE06_unless_they_name_another_method": ["In this host HSE06 traps a hole with no defect, about 0.18 eV from its band's edge. So a defect binds one only by as much as its level is deeper than that."], "band_gap_eV": {"HSE06": 5.29, "DD-r²SCAN": 6.01, "HISS": 6.14, "r²SCAN": 4.15}, "level_above_valence_band_eV": {"HSE06": 1.81, "DD-r²SCAN": 2.15, "HISS": 2.14, "r²SCAN": 1.34}, "distance_between_the_minima_u½Å": {"HSE06": 1.34, "DD-r²SCAN": 1.32, "HISS": 1.27, "r²SCAN": 1.28}, "longest_move_of_an_atom_Å": {"HSE06": 0.1, "DD-r²SCAN": 0.1, "HISS": 0.11, "r²SCAN": 0.09}, "part_of_each_relaxation_energy_from_ions_beyond_the_cell_eV": 0.27, "states": [{"charge": 0, "net_spin_μB": 1, "structure_in_HSE06": "One Rh lies on a 7-fold site of Zr, with 6 O at 1.90 to 2.21 Å.", "relaxation_energy_eV": {"HSE06": 0.79, "DD-r²SCAN": 0.79, "HISS": 0.85, "r²SCAN": 0.7}, "phonon_energy_meV": {"HSE06": 51, "DD-r²SCAN": 52, "HISS": 56, "r²SCAN": 49}, "Huang_Rhys_factor": {"HSE06": 13.0, "DD-r²SCAN": 13.0, "HISS": 13.0, "r²SCAN": 12.0}}, {"charge": -1, "net_spin_μB": 0, "structure_in_HSE06": "One Rh lies 0.31 Å from a 7-fold site of Zr, with 6 O at 1.97 to 2.24 Å.", "relaxation_energy_eV": {"HSE06": 0.85, "DD-r²SCAN": 0.87, "HISS": 0.89, "r²SCAN": 0.76}, "phonon_energy_meV": {"HSE06": 52, "DD-r²SCAN": 53, "HISS": 56, "r²SCAN": 50}, "Huang_Rhys_factor": {"HSE06": 14.0, "DD-r²SCAN": 14.0, "HISS": 14.0, "r²SCAN": 13.0}}], "electron_capture": {"reaction": "Rh_Zr(0) + e⁻ → Rh_Zr(-1)", "centre": "neutral", "energy_released_eV": {"HSE06": 3.48, "DD-r²SCAN": 3.86, "HISS": 4.0, "r²SCAN": 2.81}, "barrier_on_the_curves_eV": {"HSE06": 1.96, "DD-r²SCAN": "over 2.5", "HISS": "over 2.5", "r²SCAN": 1.37}, "Marcus's_barrier_eV": {"HSE06": 2.16, "DD-r²SCAN": "over 2.5", "HISS": "over 2.5", "r²SCAN": 1.49}, "emitted_light_eV": {"HSE06": 2.63, "DD-r²SCAN": 2.99, "HISS": 3.11, "r²SCAN": 2.05}, "its_width_at_0_K_eV": {"HSE06": 0.55, "DD-r²SCAN": 0.56, "HISS": 0.58, "r²SCAN": 0.52}, "absorbed_light_that_frees_the_carrier_eV": {"HSE06": 4.27, "DD-r²SCAN": 4.65, "HISS": 4.85, "r²SCAN": 3.51}, "doubts_on_the_cross_section": "In HSE06 the capture releases over three times its relaxation energy, where one vibration gives far too little, and other routes usually take over. The coupling along the line is very weak, as it is where symmetry forbids it, so other vibrations, or a band just past the edge, may carry the capture.", "direct_multiphonon_cross_section_at_300_K_cm²": {"HSE06": "under 1e-24", "DD-r²SCAN": "under 1e-24", "HISS": "under 1e-24", "r²SCAN": "under 1e-24"}, "in_HSE06": {"coupling_eV_per_u½Å": 0.0039, "coupling_taken_at": "Rh_Zr(-1)", "Sommerfeld_factor_at_300_K": 1.0}}, "hole_capture": {"reaction": "Rh_Zr(-1) + h⁺ → Rh_Zr(0)", "centre": "attractive", "energy_released_eV": {"HSE06": 1.81, "DD-r²SCAN": 2.15, "HISS": 2.14, "r²SCAN": 1.34}, "barrier_rests_on_an_extended_curve_in": "HSE06, DD-r²SCAN and HISS", "barrier_on_the_curves_eV": {"HSE06": 0.43, "DD-r²SCAN": 0.74, "HISS": 0.57, "r²SCAN": 0.2}, "Marcus's_barrier_eV": {"HSE06": 0.3, "DD-r²SCAN": 0.52, "HISS": 0.46, "r²SCAN": 0.13}, "emitted_light_eV": {"HSE06": 1.02, "DD-r²SCAN": 1.36, "HISS": 1.29, "r²SCAN": 0.65}, "its_width_at_0_K_eV": {"HSE06": 0.5, "DD-r²SCAN": 0.5, "HISS": 0.54, "r²SCAN": 0.46}, "absorbed_light_that_frees_the_carrier_eV": {"HSE06": 2.66, "DD-r²SCAN": 3.02, "HISS": 3.03, "r²SCAN": 2.1}, "doubts_on_the_cross_section": "An attractive centre often captures much faster through its hydrogen-like states.", "direct_multiphonon_cross_section_at_300_K_cm²": {"HSE06": 6.4e-18, "DD-r²SCAN": 6.6e-20, "HISS": 5.7e-19, "r²SCAN": 2.7e-16}, "its_range_among_the_hybrids_in_decades": 2.0, "in_HSE06": {"coupling_eV_per_u½Å": 0.0095, "coupling_taken_at": "Rh_Zr(0)", "Sommerfeld_factor_at_300_K": 13.0, "coefficient_at_300_K_cm³_per_s": 4.1e-11, "cross_section_cm²": {"150 K": 6.6e-18, "450 K": 1.1e-17}, "its_activation_energy_near_300_K_eV": 0.02}}, "agreement_between_methods": {"the_level_lies": {"in the gap's lower half": "HSE06, DD-r²SCAN, HISS and r²SCAN"}, "the_lower_barrier_on_the_curves_is": {"the hole's": "HSE06, DD-r²SCAN, HISS and r²SCAN"}, "the_electron's_capture_is": {"inverted": "HSE06, DD-r²SCAN, HISS and r²SCAN"}, "the_hole's_capture_is": {"inverted": "HSE06, DD-r²SCAN, HISS and r²SCAN"}, "range_of_λ_among_the_hybrids_as_percent_of_its_mean": 6}, "atoms_in_HSE06": {"orbital_that_takes_the_carrier": "By Löwdin's projections at x = 0.5 and one k-point, which can make like atoms differ, it has 68% on Rh1 (mostly d), 11% on O1 (mostly p) and 6% on O3 (mostly p), and 0% on the half of the atoms that is furthest from the defect.", "bonds_and_near_distances_that_change_most_Å_from_0_to_-1": ["O3–Rh1 1.972 → 2.093", "Zr3–O3 2.167 → 2.058", "Zr2–O1 2.096 → 2.006", "O1–Rh1 1.898 → 1.981", "O5–Rh1 2.082 → 2.149", "O3–Zr1 2.211 → 2.147"], "columns": "atom | place at x = 0, in Å from the defect's middle | move to x = 1, in Å | moments at x = 0 and 1, in μB | Bader charges likewise", "nearest_atoms": ["Rh1 | 0.00 0.00 0.00 | 0.03 0.03 -0.03 | 0.69 0.00 | 1.73 1.45", "O1 | -1.57 1.06 -0.09 | -0.10 -0.01 0.03 | 0.13 0.00 | -1.13 -1.21", "O2 | -0.71 -0.80 -1.64 | 0.03 0.02 -0.04 | -0.01 0.00 | -1.16 -1.19", "O3 | -0.96 -1.45 0.93 | -0.04 -0.06 0.02 | 0.10 0.00 | -1.17 -1.24", "O4 | 1.13 1.43 -0.98 | 0.03 0.04 -0.02 | 0.01 0.00 | -1.27 -1.29", "O5 | 1.61 -1.14 -0.67 | 0.07 -0.04 -0.03 | 0.03 0.00 | -1.28 -1.31", "O6 | 0.79 1.27 1.63 | 0.01 0.03 0.02 | 0.00 0.00 | -1.30 -1.31", "Zr1 | -0.26 -2.21 2.88 | -0.02 0.01 -0.03 | 0.00 0.00 | 2.72 2.72", "Zr2 | -2.81 2.56 0.70 | 0.01 -0.03 -0.01 | 0.01 0.00 | 2.73 2.71", "Zr3 | -2.74 -2.66 0.65 | 0.04 0.02 0.02 | 0.00 0.00 | 2.73 2.72"]}, "curves_in_HSE06": {"columns": "x | Q in u½Å | the cell's energy in eV above its own minimum, of Rh_Zr(0) | of Rh_Zr(-1). Brackets mark a point that the curve leaves out, as one charge's electrons are changing their state there or before it, and a dash one that wasn't obtained.", "points": ["-2.04 | -2.74 | 2.616 | 5.671", "-1.53 | -2.04 | 1.412 | 3.851", "-1.02 | -1.36 | 0.610 | 2.426", "-0.50 | -0.68 | 0.147 | 1.335", "0.00 | 0.00 | 0.000 | 0.585", "0.25 | 0.33 | 0.034 | 0.328", "0.50 | 0.67 | 0.136 | 0.145", "0.75 | 1.00 | 0.299 | 0.036", "1.00 | 1.34 | 0.516 | 0.000", "1.49 | 2.00 | 1.093 | 0.139", "2.02 | 2.70 | (1.970) | 0.601", "2.55 | 3.42 | – | 1.403", "3.11 | 4.16 | – | 2.606"]}, "repeats": {"HSE06_in_72_sites_at_one_k_point": {"level_above_valence_band_eV": 1.78, "distance_u½Å": 1.29, "relaxation_energies_eV": [0.78, 0.85], "barriers_eV": {"electron": 1.98, "hole": 0.4}, "sum_of_that_cell's_own_two_relaxation_energies_at_those_structures_eV": {"HSE06 in our DFT code": 0.954, "HSE06 in VASP 6.6.1, at 600 eV": 0.953, "the RPA on HSE06's orbitals, in our DFT code, for which one k-point is rough, above all in a narrow gap": 0.947}}, "HSE06_in_288_sites_at_one_k_point": {"level_above_valence_band_eV": 1.81, "distance_u½Å": 1.4, "relaxation_energies_eV": [0.79, 0.85], "barriers_eV": {"electron": 1.98, "hole": 0.44}, "cross_sections_at_300_K_cm²": {"electron": "under 1e-24", "hole": 4.9e-18}}}, "host_crystal": {"primitive_cell_Å": ["5.1534 0.0000 -0.0098", "0.0000 5.2249 0.0000", "-0.8617 0.0000 5.2606"], "supercell_matrix": [[-1, -2, -1], [1, -2, 1], [-2, 1, 1]], "nearest_image_Å": 12.5, "means_over_directions_in_r²SCAN": {"optical_permittivity": 4.86, "static_permittivity": 20.1, "mean_longitudinal_optical_phonon_meV": 87}, "masses_of_one_band_and_valley_in_HSE06": {"electron": {"density_of_states": 3.1, "harmonic_mean": 1.4}, "hole": {"density_of_states": 3.3, "harmonic_mean": 2.6}}}, "run_times": ["HSE06 relaxation and search for lower electronic states in our DFT code, 3 runs (144 atoms): 33 to 45 s each on one H200.", "HSE06 in our DFT code: both charges' relaxations, the points of both curves, and the searches for lower electronic states, 3 runs (72 to 288 atoms): 118 to 741 s each on one H200.", "HSE06 relaxation of the perfect supercell, and band edges in the primitive cell, in our DFT code, 3 runs (72 to 288 atoms): 16 to 21 s each on one H200.", "HSE06 electron–phonon couplings with the band edges in our DFT code, 2 runs (144 to 288 atoms): 142 to 532 s each on one H200.", "DD-r²SCAN in our DFT code: both charges' relaxations, the points of both curves, and the searches for lower electronic states (144 atoms): 363 s on one H200.", "DD-r²SCAN relaxation of the perfect supercell, and band edges in the primitive cell, in our DFT code (144 atoms): 24 s on one H200.", "HISS in our DFT code: both charges' relaxations, the points of both curves, and the searches for lower electronic states (144 atoms): 276 s on one H200.", "HISS relaxation of the perfect supercell, and band edges in the primitive cell, in our DFT code (144 atoms): 33 s on one H200.", "r²SCAN in our DFT code: both charges' relaxations, the points of both curves, and the searches for lower electronic states (144 atoms): 775 s on 32 vCPUs (AMD EPYC).", "r²SCAN relaxation of the perfect supercell, and band edges in the primitive cell, in our DFT code (144 atoms): 12 s on 32 vCPUs (AMD EPYC).", "two points in the RPA on HSE06's orbitals in our DFT code, in the small cell, 2 runs (72 atoms): 103 to 187 s each on one H200."]}